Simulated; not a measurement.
{"material": "amorphous Sn₆₆Ga₂₃Zr₁₁ oxide", "family": "amorphous oxide semiconductors", "design": {"base": "Sn", "second": "Ga", "second_percent": 23, "third": "Zr", "third_percent": 11, "fourth": null, "fourth_percent": 0}, "nominal_atomic_percent": {"Ga": 7.97, "O": 65.34, "Sn": 22.88, "Zr": 3.81}, "method": "One cell of this glass, which learned potentials quenched from the melt and DFT then relaxed. One cell's values scatter about the glass's. Springs kept the hot anions from pairing. So fast a quench leaves more disorder than a real glass has, and the composition may really crystallise or unmix. VASP then calculated the cells in r²SCAN+rVV10 at one k-point, without spin. A cell counts as relaxed if no force is over 0.15 eV/Å. A learned potential proposes how the ions follow a strain or a field, and directions in which it slides are pinned. That can leave one cell's modulus a fifth too high. The moduli are Voigt's averages, an upper bound. Neighbours are counted within 1.32 times the cation's usual distance to its three nearest anions, and their means are over the cations. The mean bond length averages each kind of bond's median. The formation energy is from the elements' crystals and molecules, whose runs had their own cutoff and k-meshes, with no correction. The electrons' responses are plain r²SCAN's. ε∞ is from our DFT code, by perturbation theory on a 3×3×3 mesh, with the cells as VASP had relaxed them. The ions' part of κ is VASP's, with Born charges from a finite field at one k-point. The spectrum is VASP's, of independent electrons on a 3×3×3 mesh, with the empty bands raised by HSE06's shift. Tauc's line is fitted where α is 30,000 to 200,000 per cm, and no gap is given where it ends well below the cells' lowest transitions. The index is at 633 nm, from our DFT code's ε∞, with that spectrum's dispersion.", "check_against_measurements": {"summary": "Against measurements on dense films and bulk glasses of oxides and oxynitrides, this method's mean error, and its root-mean-square error in a change, were: density 1% low and 5% (45 cases); Young's modulus 18% low and 21% (29 cases); index 1% high and 3% (34 cases); dielectric constant κ 3% low and 37% (76 cases); Tauc gap 13% low and 23% (31 cases, and 1 with no value). Over amorphous materials of all sorts, they were 1% high and 2% for 50 bond lengths, and 1% high and 13% for 53 coordination numbers. No formation energy or thermal conductivity was compared. Those cases had ε∞ from VASP's finite field at one k-point, so the index and κ with our DFT code's ε∞ haven't been compared with measurements.", "properties": {"density": {"bar": "met", "least_change_taken_as_resolved": "12%"}, "Young's modulus": {"bar": "missed, with an error in a change of 21% (23% among films), against a bar of 11% and 64% for predicting no change", "least_change_taken_as_resolved": "26%"}, "refractive index": {"bar": "missed, with an error in a change of 4.1% among films, against a bar of 3.5% and 19% for predicting no change", "least_change_taken_as_resolved": "7%"}, "dielectric constant κ": {"bar": "missed, with an error in a change of 37% (45% among films), against a bar of 15% and 90% for predicting no change", "least_change_taken_as_resolved": "57%"}, "mean bond length": {"bar": "missed, with an error in a change of 2.7% among films, against a bar of 2% and 22% for predicting no change", "least_change_taken_as_resolved": "4%"}, "mean coordination number": {"bar": "missed, with an error in a change of 13% (15% among films), against a bar of 10% and 69% for predicting no change", "least_change_taken_as_resolved": "17%"}}}, "atoms_in_the_cell": {"Ga": 8, "O": 66, "Sn": 23, "Zr": 4}, "density_g_per_cm3": 6.224, "youngs_modulus_gpa": 158.193, "mean_coordination": 5.8, "mean_bond_length_angstrom": 2.052, "formation_energy_ev_per_atom": -2.03, "static_dielectric_constant": 13.551, "refractive_index": 2.084, "bulk_modulus_gpa": 139.936, "shear_modulus_gpa": 60.306, "electronic_dielectric_constant": 4.177, "hse06_gap_between_levels_at_gamma_ev": 2.921, "failures": [], "structure_from_the_learned_potential": {"cubic_cell_side_angstrom": 10.799, "positions_angstrom": {"Ga": [[1.594, 0.889, 9.714], [2.406, 0.487, 2.285], [9.388, 1.786, 9.418], [9.144, 5.155, 10.697], [7.376, 10.451, 10.743], [8.355, 8.93, 7.439], [7.825, 7.804, 2.018], [9.512, 9.413, 4.397]], "O": [[8.212, 8.729, 5.486], [4.122, 0.573, 1.717], [10.13, 8.185, 7.885], [6.391, 8.335, 3.266], [8.982, 0.593, 0.074], [10.763, 0.575, 8.948], [7.527, 4.639, 6.61], [1.866, 7.631, 7.95], [7.304, 1.951, 5.963], [9.959, 1.547, 2.448], [9.936, 0.407, 4.954], [0.484, 5.081, 7.475], [10.414, 8.889, 0.213], [4.868, 8.233, 9.88], [2.696, 3.005, 6.083], [9.174, 9.355, 2.602], [4.107, 5.546, 0.572], [8.694, 0.011, 7.377], [7.107, 2.912, 3.472], [2.916, 4.929, 8.738], [5.292, 4.248, 7.151], [4.941, 0.054, 4.419], [2.83, 9.472, 4.927], [1.194, 1.172, 0.859], [3.706, 9.914, 7.332], [2.019, 9.742, 9.736], [7.581, 2.097, 8.857], [5.834, 0.167, 9.504], [4.433, 6.876, 7.62], [1.243, 9.867, 2.489], [4.989, 3.012, 1.616], [1.884, 2.627, 8.848], [7.479, 4.006, 0.016], [8.246, 6.731, 0.297], [6.321, 9.829, 6.826], [6.92, 8.859, 0.757], [2.282, 7.103, 10.658], [4.717, 1.556, 7.167], [5.099, 7.794, 5.364], [3.528, 5.122, 3.228], [9.884, 5.967, 5.545], [5.85, 5.455, 4.797], [0.169, 8.506, 5.002], [8.779, 4.761, 8.765], [6.307, 6.14, 2.088], [9.701, 4.528, 1.677], [10.781, 6.031, 10.056], [6.574, 0.973, 1.102], [2.08, 6.895, 5.352], [1.047, 3.874, 3.213], [3.456, 0.958, 9.831], [7.331, 7.273, 7.771], [1.589, 0.516, 6.612], [3.361, 7.622, 2.62], [9.912, 2.534, 7.508], [2.415, 1.459, 3.849], [8.794, 6.732, 3.126], [5.949, 5.811, 9.638], [9.491, 3.576, 4.757], [4.683, 2.619, 4.4], [0.86, 6.658, 2.716], [7.837, 9.288, 9.231], [1.668, 4.237, 0.612], [7.391, 0.275, 3.733], [5.067, 3.186, 9.566], [10.317, 3.177, 10.301]], "Sn": [[0.24, 3.017, 1.49], [3.902, 6.449, 9.56], [6.264, 3.525, 5.291], [5.029, 6.807, 3.453], [5.866, 4.664, 0.924], [6.703, 0.808, 7.554], [8.72, 1.807, 4.106], [6.064, 6.321, 6.599], [6.962, 7.636, 9.863], [9.543, 4.324, 6.733], [0.701, 8.049, 9.653], [10.505, 0.725, 6.901], [3.657, 3.183, 7.916], [10.301, 10.476, 1.367], [0.398, 7.038, 6.587], [1.727, 8.269, 3.715], [6.433, 9.558, 4.831], [5.717, 1.352, 2.969], [4.991, 1.658, 0.081], [2.401, 5.905, 1.609], [2.797, 3.469, 4.139], [1.026, 4.424, 9.37], [4.0, 9.908, 9.273]], "Zr": [[10.079, 5.43, 3.492], [3.296, 8.162, 6.465], [3.319, 0.684, 5.701], [6.916, 4.055, 8.743]]}}, "structure_relaxed_by_dft": {"cubic_cell_side_angstrom": 10.791, "positions_angstrom": {"Ga": [[1.588, 0.889, 9.713], [2.406, 0.485, 2.278], [9.376, 1.786, 9.409], [9.138, 5.152, 10.692], [7.371, 10.445, 10.736], [8.358, 8.916, 7.438], [7.82, 7.803, 2.015], [9.498, 9.41, 4.392]], "O": [[8.202, 8.706, 5.484], [4.129, 0.561, 1.714], [10.139, 8.188, 7.872], [6.383, 8.332, 3.26], [8.98, 0.596, 0.083], [10.747, 0.559, 8.941], [7.524, 4.642, 6.6], [1.879, 7.626, 7.947], [7.291, 1.957, 5.956], [9.945, 1.548, 2.451], [9.934, 0.411, 4.953], [0.497, 5.076, 7.468], [10.405, 8.881, 0.214], [4.864, 8.229, 9.836], [2.695, 3.009, 6.081], [9.154, 9.344, 2.591], [4.098, 5.53, 0.56], [8.681, 0.013, 7.355], [7.104, 2.917, 3.465], [2.916, 4.921, 8.738], [5.288, 4.226, 7.141], [4.939, 0.058, 4.419], [2.831, 9.461, 4.913], [1.19, 1.174, 0.86], [3.707, 9.9, 7.319], [2.02, 9.737, 9.728], [7.571, 2.094, 8.852], [5.832, 0.166, 9.502], [4.429, 6.835, 7.596], [1.235, 9.858, 2.489], [4.969, 3.012, 1.616], [1.873, 2.618, 8.835], [7.471, 3.997, 0.01], [8.24, 6.735, 0.3], [6.313, 9.815, 6.828], [6.884, 8.854, 0.759], [2.283, 7.103, 10.65], [4.704, 1.545, 7.162], [5.107, 7.795, 5.366], [3.521, 5.121, 3.226], [9.876, 5.971, 5.554], [5.848, 5.456, 4.782], [0.17, 8.501, 5.002], [8.773, 4.76, 8.751], [6.297, 6.127, 2.087], [9.688, 4.526, 1.682], [10.777, 6.033, 10.045], [6.585, 0.987, 1.112], [2.085, 6.876, 5.343], [1.039, 3.865, 3.219], [3.457, 0.97, 9.834], [7.328, 7.266, 7.769], [1.59, 0.505, 6.616], [3.36, 7.621, 2.613], [9.912, 2.534, 7.498], [2.413, 1.465, 3.841], [8.776, 6.728, 3.142], [5.946, 5.807, 9.629], [9.489, 3.577, 4.767], [4.675, 2.626, 4.389], [0.857, 6.654, 2.713], [7.85, 9.282, 9.233], [1.667, 4.231, 0.62], [7.391, 0.276, 3.741], [5.063, 3.179, 9.558], [10.311, 3.176, 10.297]], "Sn": [[0.23, 3.015, 1.493], [3.898, 6.446, 9.545], [6.253, 3.529, 5.279], [5.024, 6.808, 3.445], [5.856, 4.656, 0.917], [6.695, 0.807, 7.54], [8.718, 1.812, 4.109], [6.074, 6.317, 6.587], [6.951, 7.636, 9.857], [9.538, 4.333, 6.745], [0.702, 8.045, 9.646], [10.498, 0.72, 6.902], [3.648, 3.177, 7.914], [10.293, 10.467, 1.368], [0.413, 7.032, 6.581], [1.723, 8.262, 3.709], [6.426, 9.546, 4.832], [5.717, 1.349, 2.969], [4.999, 1.655, 0.087], [2.399, 5.906, 1.602], [2.79, 3.473, 4.139], [1.028, 4.42, 9.366], [3.995, 9.914, 9.259]], "Zr": [[10.067, 5.428, 3.503], [3.307, 8.147, 6.457], [3.316, 0.682, 5.691], [6.898, 4.052, 8.731]]}}, "run_times": ["r²SCAN response to a field in our DFT code, 4 runs (101 atoms): 28 to 33 s each on one H100."]}